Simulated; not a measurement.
{"formula": "HfZr3Fe8", "space_group": "R3m", "property": "Bader charges", "method": {"name": "r²SCAN, with Bader's analysis of the density", "program": "our DFT code", "known_error": "In our tests on over 100 crystals, our DFT code's and VASP's mean charges of an element differed by 0.01 e in the median, and by about 0.3 e at most, in perchlorates, where our DFT code's match a calculation with all the electrons."}, "notes": ["A Bader charge is not an oxidation state: in a salt it's usually smaller, and in an alloy it also counts how the atoms share the space.", "Our own script averages the atoms' charges, and gives any maximum of the density on a bond between two like atoms of a non-metal or metalloid to those atoms.", "Electrons between the atoms, as in an electride, count as an atom's unless the density has a maximum there.", "The values leave out spin–orbit coupling.", "The remaining notes are on the crystal's structure and ground state.", "r²SCAN puts the magnetic metals Cr, Fe and Co too low in energy beside many of their compounds, so one that has been made can seem unstable, most of all where that element is among its competing phases.", "r²SCAN can give a metal moments that are too large, or that the real one lacks, and can choose the wrong order."], "values": {"mean_charges_e": {"Hf": 1.27, "Zr": 1.33, "Fe": -0.66}, "mean_basin_volumes_Å3": {"Hf": 14.8, "Zr": 14.4, "Fe": 14.9}}, "structure": {"cell": {"a": 5.008, "c": 24.537}, "sites": [["Hf", "3a", 0, 0, 0], ["Zr", "3a", 0, 0, 0.1247], ["Zr", "3a", 0, 0, 0.4999], ["Zr", "3a", 0, 0, 0.6252], ["Fe", "3a", 0, 0, 0.3126], ["Fe", "3a", 0, 0, 0.8124], ["Fe", "9b", 0.1664, 0.8336, 0.8962], ["Fe", "9b", 0.1667, 0.8333, 0.3954]], "relaxed_in": "r²SCAN", "starting_structure": "a guess, made by putting other elements into another crystal's structure, and relaxing or resizing it with learned potentials"}, "ground_state": {"method": "r²SCAN", "program": "our DFT code", "energy_above_hull_meV_per_atom": 1, "magnetic_order": "ferrimagnetic"}, "run_times": {"this_property": ["Our DFT code, r²SCAN single point with Bader charges (12 atoms, 500 k-points, spin-polarised): 50 s on 16 vCPUs (AMD EPYC)."]}}